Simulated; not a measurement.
{"formula": "C12H9BBr6MoN4O2", "space_group": "P-1", "property": "electric field gradients and quadrupole couplings", "method": {"name": "r²SCAN+rVV10", "program": "dft", "known_error": "In our tests on 74 crystals, 83 quadrupole couplings of various elements lay typically 10% from the measured ones, and within 25% four times in five, though small ones can be far off."}, "notes": ["The gradients are for atoms at rest. Vzz is the tensor's principal value of largest size. A coupling is the size of eQVzz/h, for the isotope's tabulated quadrupole moment Q (Stone, IAEA, INDC(NDS)-0833, 2021). A site's number counts its element's sites in the structure's order.", "Our tests had no ²H, and no ¹⁴N in a molecule. Where water or a CH₃, NH₃ or NH₄ group turns, a measured coupling is an average, and can be far smaller.", "The remaining notes are on the crystal's structure and ground state.", "In a crystal of molecules, the gap in r²SCAN+rVV10 was typically 35 to 45% narrower than by G₀W₀ in our tests."], "values": {"sites": {"Mo": {"Vzz_1e21_V_per_m2": -10.8, "asymmetry": 0.27, "isotope": "95Mo", "quadrupole_coupling_size_MHz": 5.74, "highest_NQR_line_MHz": 1.7}, "B": {"Vzz_1e21_V_per_m2": -1.69, "asymmetry": 0.5, "isotope": "11B", "quadrupole_coupling_size_MHz": 1.66, "highest_NQR_line_MHz": 0.862}, "C1": {"Vzz_1e21_V_per_m2": 2.81, "asymmetry": 0.16}, "C2": {"Vzz_1e21_V_per_m2": 2.46, "asymmetry": 0.13}, "C3": {"Vzz_1e21_V_per_m2": 2.37, "asymmetry": 0.12}, "C4": {"Vzz_1e21_V_per_m2": 1.06, "asymmetry": 0.1}, "C5": {"Vzz_1e21_V_per_m2": 1.98, "asymmetry": 0.43}, "C6": {"Vzz_1e21_V_per_m2": -6.23, "asymmetry": 0.09}, "C7": {"Vzz_1e21_V_per_m2": 2.51, "asymmetry": 0.05}, "C8": {"Vzz_1e21_V_per_m2": 1.78, "asymmetry": 0.53}, "C9": {"Vzz_1e21_V_per_m2": 2.43, "asymmetry": 0.1}, "C10": {"Vzz_1e21_V_per_m2": -5.93, "asymmetry": 0.08}, "C11": {"Vzz_1e21_V_per_m2": 1.76, "asymmetry": 0.54}, "C12": {"Vzz_1e21_V_per_m2": 1.78, "asymmetry": 0.53}, "O1": {"Vzz_1e21_V_per_m2": 0.76, "asymmetry": 0.73, "isotope": "17O", "quadrupole_coupling_size_MHz": 0.47, "highest_NQR_line_MHz": 0.13}, "O2": {"Vzz_1e21_V_per_m2": 1.02, "asymmetry": 0.65, "isotope": "17O", "quadrupole_coupling_size_MHz": 0.63, "highest_NQR_line_MHz": 0.176}, "N1": {"Vzz_1e21_V_per_m2": 6.93, "asymmetry": 0.53, "isotope": "14N", "quadrupole_coupling_size_MHz": 3.43, "highest_NQR_line_MHz": 3.02}, "N2": {"Vzz_1e21_V_per_m2": 7.71, "asymmetry": 0.23, "isotope": "14N", "quadrupole_coupling_size_MHz": 3.81, "highest_NQR_line_MHz": 3.08}, "N3": {"Vzz_1e21_V_per_m2": 6.95, "asymmetry": 0.52, "isotope": "14N", "quadrupole_coupling_size_MHz": 3.44, "highest_NQR_line_MHz": 3.02}, "N4": {"Vzz_1e21_V_per_m2": 7.43, "asymmetry": 0.2, "isotope": "14N", "quadrupole_coupling_size_MHz": 3.67, "highest_NQR_line_MHz": 2.94}, "H1": {"Vzz_1e21_V_per_m2": 2.83, "asymmetry": 0.03, "isotope": "2H", "quadrupole_coupling_size_MHz": 0.196, "highest_NQR_line_MHz": 0.148}, "H2": {"Vzz_1e21_V_per_m2": 2.87, "asymmetry": 0.04, "isotope": "2H", "quadrupole_coupling_size_MHz": 0.198, "highest_NQR_line_MHz": 0.151}, "H3": {"Vzz_1e21_V_per_m2": 2.92, "asymmetry": 0.07, "isotope": "2H", "quadrupole_coupling_size_MHz": 0.202, "highest_NQR_line_MHz": 0.155}, "H4": {"Vzz_1e21_V_per_m2": 2.9, "asymmetry": 0.05, "isotope": "2H", "quadrupole_coupling_size_MHz": 0.2, "highest_NQR_line_MHz": 0.153}, "H5": {"Vzz_1e21_V_per_m2": 2.93, "asymmetry": 0.04, "isotope": "2H", "quadrupole_coupling_size_MHz": 0.202, "highest_NQR_line_MHz": 0.154}, "H6": {"Vzz_1e21_V_per_m2": 1.58, "asymmetry": 0.16, "isotope": "2H", "quadrupole_coupling_size_MHz": 0.109, "highest_NQR_line_MHz": 0.086}, "H7": {"Vzz_1e21_V_per_m2": 1.93, "asymmetry": 0.04, "isotope": "2H", "quadrupole_coupling_size_MHz": 0.134, "highest_NQR_line_MHz": 0.102}, "H8": {"Vzz_1e21_V_per_m2": 2.8, "asymmetry": 0.03, "isotope": "2H", "quadrupole_coupling_size_MHz": 0.194, "highest_NQR_line_MHz": 0.147}, "H9": {"Vzz_1e21_V_per_m2": 2.77, "asymmetry": 0.03, "isotope": "2H", "quadrupole_coupling_size_MHz": 0.191, "highest_NQR_line_MHz": 0.145}, "Br1": {"Vzz_1e21_V_per_m2": 83.7, "asymmetry": 0.05, "Vzz_axis": "towards a neighbouring C", "isotope": "79Br", "quadrupole_coupling_size_MHz": 625, "highest_NQR_line_MHz": 313}, "Br2": {"Vzz_1e21_V_per_m2": 83.3, "asymmetry": 0.07, "Vzz_axis": "towards a neighbouring C", "isotope": "79Br", "quadrupole_coupling_size_MHz": 622, "highest_NQR_line_MHz": 311}, "Br3": {"Vzz_1e21_V_per_m2": 83.0, "asymmetry": 0.03, "Vzz_axis": "towards a neighbouring C", "isotope": "79Br", "quadrupole_coupling_size_MHz": 620, "highest_NQR_line_MHz": 310}, "Br4": {"Vzz_1e21_V_per_m2": 81.8, "asymmetry": 0.06, "Vzz_axis": "towards a neighbouring C", "isotope": "79Br", "quadrupole_coupling_size_MHz": 611, "highest_NQR_line_MHz": 306}, "Br5": {"Vzz_1e21_V_per_m2": 81.4, "asymmetry": 0.08, "Vzz_axis": "towards a neighbouring C", "isotope": "79Br", "quadrupole_coupling_size_MHz": 608, "highest_NQR_line_MHz": 304}, "Br6": {"Vzz_1e21_V_per_m2": 83.9, "asymmetry": 0.1, "Vzz_axis": "towards a neighbouring C", "isotope": "79Br", "quadrupole_coupling_size_MHz": 626, "highest_NQR_line_MHz": 313}}}, "structure": {"cell": {"a": 8.38, "b": 10.074, "c": 12.845, "alpha": 90.88, "beta": 87.44, "gamma": 70.75}, "sites": [["Mo", "2i", 0.231, 0.3408, 0.2302], ["B", "2i", 0.2113, 0.0659, 0.216], ["C", "2i", 0.0274, 0.5542, 0.6965], ["C", "2i", 0.0385, 0.5193, 0.8035], ["C", "2i", 0.0747, 0.5065, 0.3582], ["C", "2i", 0.113, 0.6492, 0.6474], ["C", "2i", 0.2263, 0.9977, 0.4161], ["C", "2i", 0.2285, 0.4415, 0.1018], ["C", "2i", 0.2721, 0.0574, 0.5031], ["C", "2i", 0.2999, 0.1783, 0.4661], ["C", "2i", 0.3405, 0.0249, 0.8928], ["C", "2i", 0.3634, 0.4545, 0.2719], ["C", "2i", 0.4063, 0.8786, 0.8788], ["C", "2i", 0.4745, 0.071, 0.862], ["O", "2i", 0.2278, 0.5072, 0.0284], ["O", "2i", 0.4454, 0.5219, 0.2964], ["N", "2i", 0.2262, 0.0795, 0.3346], ["N", "2i", 0.2716, 0.1917, 0.3649], ["N", "2i", 0.3906, 0.0415, 0.1658], ["N", "2i", 0.4324, 0.1607, 0.1575], ["H", "2i", 0.0508, 0.697, 0.5781], ["H", "2i", 0.0482, 0.4134, 0.8249], ["H", "2i", 0.076, 0.6098, 0.3365], ["H", "2i", 0.1039, 0.4785, 0.4379], ["H", "2i", 0.1014, 0.5706, 0.8545], ["H", "2i", 0.1249, 0.1843, 0.1867], ["H", "2i", 0.1497, 0.9797, 0.1915], ["H", "2i", 0.118, 0.7324, 0.7012], ["H", "2i", 0.2439, 0.5875, 0.6239], ["Br", "2i", 0.1221, 0.1332, 0.9374], ["Br", "2i", 0.1728, 0.8343, 0.4053], ["Br", "2i", 0.2891, 0.9941, 0.6383], ["Br", "2i", 0.2993, 0.7476, 0.9055], ["Br", "2i", 0.3774, 0.3013, 0.5412], ["Br", "2i", 0.4759, 0.2526, 0.8478]], "relaxed_in": "r²SCAN+rVV10", "starting_structure": "a measured one from the Crystallography Open Database"}, "ground_state": {"method": "r²SCAN+rVV10", "program": "dft", "energy_above_hull_meV_per_atom": 492, "magnetic_order": "none"}, "notes_on_the_results": {"notes": ["By Löwdin's projections, Br1's p orbital along the axis of Vzz holds 1.14 electrons, and the two across it 1.94 each on average; Br2's p orbital along the axis of Vzz holds 1.14 electrons, and the two across it 1.93 each on average; Br6's p orbital along the axis of Vzz holds 1.13 electrons, and the two across it 1.92 each on average. These counts move charge from anions to cations, so they compare only between sites with like neighbours, and to about 0.03 electron. In our tests such counts followed large changes of a gradient, but not always those of about 10%.", "The remaining notes are on the crystal's structure and ground state.", "Its volume ends 7% smaller than in the measured structure from which it began. The calculation leaves out thermal and zero-point expansion."]}, "run_times": {"this_property": ["r²SCAN+rVV10 single point with electric field gradients (70 atoms, 48 k-points): 82 s on 16 vCPUs (Intel Xeon).", "r²SCAN+rVV10 single point (70 atoms, 48 k-points): 1.8 min on 16 vCPUs (Intel Xeon).", "Together these used 50 vCPU-minutes."]}}